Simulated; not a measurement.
{"fragment": "CH2CCHCHCHCHCC", "formula": "C8H6", "face": "θ-CuAl₂(101)", "about": "Part of a network of reactions for the thermal atomic layer deposition of CuAl2 on itself. The slab was cut from the crystal at rev-vdW-DF2's lattice (a = 6.044, c = 4.870 Å), and is 6.3 Å thick, with its lowest 42% of atoms held and Al and Cu outermost. In rev-vdW-DF2 its surface energy is 20% above that of the lowest face that was tried, (001), at chemical potentials midway between those of the film's equilibria with its two neighbouring solids. In rev-vdW-DF2's tests of this slab with Cl, CO and an adatom, a finer k-mesh than the energies' moved an energy of adsorption by up to 0.03 eV (2.5%), a wider cell (where the site was the same) by 0.01 eV (1.1%), and more held layers by 0.11 eV (10.4%), where the percentages are of those energies' mean size. By rev-vdW-DF2's static energies this ending would take up more Al even at the film's Al-poor limit, so a lone fragment here binds to a face that would probably be partly covered. The film is taken to be this form of the crystal, though it may grow in another, or be amorphous.", "method": "Plane-wave PAW DFT. rev-vdW-DF2 made the structures and vibrations, from starts that learned potentials proposed, and r²SCAN+rVV10, optB88-vdW and RPBE are single points on those structures. optB88-vdW is close kin to rev-vdW-DF2, so their agreement shows little, and RPBE has no dispersion, so it binds large fragments too weakly. A star marks what is adsorbed. Each fragment is alone in its cell on a clean face, where a film that grows is crowded and rough. Energies are electronic, with no zero-point energy unless they say so. The slab is Al48Cu24, with its lowest 30 atoms held, in a cell of 1.41 nm² by 25 Å, with a dipole correction. Its k-mesh is 2×2 shifted for structures and 3×3 shifted for energies, which are extrapolated from a Gaussian smearing of 0.2 eV. Each energy had a search for lower electronic states. rev-vdW-DF2's also tested for a magnet, and the other methods have spin only where it found one. Free molecules and solids were relaxed in rev-vdW-DF2 too, in cells and meshes of their own, and each method has one cutoff for them and the slab. Atoms count as bonded within 1.22 times the sum of their covalent radii plus 0.1 Å, and hollows of different stacking aren't told apart. Wavenumbers are with the slab held still, so by the reduced mass the stretch of a bond to one of its atoms is too low, by up to about half where that atom is much the lighter.", "search": "The learned potential PET-MAD relaxed 112 starts, which were made by docking it at random sites. It then tried 96 changes to the lowest. Another learned potential relaxed 144 more starts. DFT relaxed 5 of the proposed structures.", "known_errors": ["Against 9 binding energies of H, O and small molecules on Ru, Rh and Ir, derived from measurements, the mean absolute error was 0.33 eV (29% of the mean size) in rev-vdW-DF2, 0.49 (43%) in r²SCAN+rVV10, 0.33 (29%) in optB88-vdW and 0.29 (25%) in RPBE. In rev-vdW-DF2, all of them were too strong. RPBE's error is mostly that of NH₃ and two alkanes, which it binds too weakly or not at all. In rev-vdW-DF2, 7 differences between them of over 0.2 eV (0.61 on average) were 25% off, and 100% had the right sign. So rev-vdW-DF2 missed our pass mark (0.2 eV and 25%, with differences under 50% off and 85% right in sign). Trends between faces are barely tested. No measured case had a halogen, a precursor or a large ligand, or was on Mo or a compound.", "A random 75 early fragments were searched again, about three times as hard and from another seed. In rev-vdW-DF2 that found a state over 0.1 eV lower (3% of a mean formation energy) in 6 of them, by at most 0.8 eV. The larger ones among them had had about 50 to 65 starts on PET-MAD, where later ones have 112."], "first_starts_that_became_something_else_on_PET-MAD": {"cyclo[C(C)C(CH2)CHCHCHCH]*": 4, "cyclo[CCH2CH(CC)CHCHCH]*": 1, "cyclo[C(CH2)CH(CHCC)CHCH]*": 1, "cyclo[CCH(CHCHCHCC)CH2]*": 1, "others": 2}, "formation_energy_eV": {"reaction": "8 CH4(g) → CH2CCHCHCHCHCC* + 13 H2(g)", "rev-vdW-DF2": 10.44, "r²SCAN+rVV10": 11.55, "optB88-vdW": 10.25, "RPBE": 12.99, "range": "2.74 eV, 24% of their mean size (1.30 eV without RPBE)", "signs": "agree"}, "in_rev-vdW-DF2": {"bonded": "C to 4 Al; C to 1 Al and 1 Cu (×2); C to 1 Al (×2); C to 1 Cu", "bonds_to_the_slab_Å": {"C1–Al(s)": [2.0, 2.03, 2.06, 2.29], "C2–Cu(s)": [2.06], "C2–Al(s)": [2.09], "C7–Al(s)": [2.02], "C9–Cu(s)": [2.26], "C11–Al(s)": [2.04], "C11–Cu(s)": [2.18], "C12–Al(s)": [2.02]}, "own_bonds_Å": {"C1–C2": 1.43, "C2–C3": 1.45, "C3–C5": 1.36, "C5–C7": 1.51, "C7–C9": 1.51, "C9–C11": 1.39, "C11–C12": 1.5}, "bader_charge_e": -4.44, "bader_charges_e": {"C1": -1.88, "C2": -0.64, "C3": -0.02, "C5": -0.03, "C7": -0.55, "C9": -0.11, "C11": -0.68, "C12": -0.61}, "work_function_eV": {"clean": 4.6, "with_it": 4.3}, "d_band_centre_of_the_bonded_atoms_when_clean_eV": -3.3, "largest_move_of_a_slab_atom_Å": 0.66, "poses_and_their_eV_above_it_on_the_structures_mesh": [["C to 4 Al; C to 1 Al and 1 Cu (×2); C to 1 Al (×2); C to 1 Cu", 0.0], ["C to 1 Al and 1 Cu (×2); C to 1 Al (×3); C to 1 Cu", 0.14], ["C to 1 Al and 1 Cu (×2); C to 1 Al", 0.19], ["C to 1 Al and 1 Cu (×2); C to 1 Cu", 0.2], ["C to 2 Al and 1 Cu; C to 1 Al (×2); C to 1 Cu; C to 1 Al and 1 Cu", 0.2]], "structure_Å": "C1 0.00 0.00 -0.09; C2 1.08 -0.11 0.84; C3 0.90 -0.50 2.22; H4 1.59 -0.07 2.96; C5 -0.04 -1.38 2.67; H6 -0.10 -1.53 3.76; C7 -0.86 -2.34 1.85; H8 -1.83 -2.51 2.36; C9 -0.11 -3.65 1.81; H10 -0.43 -4.41 2.55; C11 1.11 -3.85 1.18; C12 1.88 -5.09 1.48; H13 2.97 -4.97 1.39; H14 1.63 -5.54 2.46; Al(s) 0.79 -0.41 -1.92; Al(s) -1.51 1.29 -0.31; Al(s) 1.49 1.74 -0.04; Al(s) -1.28 -1.61 0.02; Cu(s) 2.86 -0.44 -0.15; Cu(s) -0.40 -4.37 -0.31; Al(s) 1.81 -2.77 -0.40; Al(s) 1.38 -6.27 -0.08"}, "run_times": ["a search for a fragment's poses with the learned potential PET-MAD (86 atoms): 1,206 s on 16 vCPUs (Intel Xeon).", "relaxations with a learned potential, and not DFT (86 atoms): 33 s on one shared H100.", "rev-vdW-DF2 relaxation of a slab, 6 runs (72 to 86 atoms): 53 to 254 s each on 16 vCPUs (AMD EPYC, Intel Xeon).", "rev-vdW-DF2 single point on a slab, with a search for lower electronic states, 3 runs (72 to 86 atoms): 18 to 1,150 s each on 16 vCPUs (AMD EPYC, Intel Xeon).", "r²SCAN+rVV10 single point on a slab, with a search for lower electronic states, 2 runs (72 to 86 atoms): 240 to 322 s each on 16 vCPUs (Intel Xeon).", "optB88-vdW single point on a slab, with a search for lower electronic states, 2 runs (72 to 86 atoms): 32 to 37 s each on 16 vCPUs (AMD EPYC, Intel Xeon).", "RPBE single point on a slab, with a search for lower electronic states, 2 runs (72 to 86 atoms): 26 to 27 s each on 16 vCPUs (AMD EPYC).", "rev-vdW-DF2 force constants of an adsorbate by finite differences in the DFT code, 3 runs (86 atoms): 300 to 1,371 s each on 16 vCPUs (AMD EPYC, Intel Xeon)."]}